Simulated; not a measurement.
{"formula": "C6H16BrN", "space_group": "P2_1", "property": "electric field gradients and quadrupole couplings", "method": {"name": "r²SCAN+rVV10", "program": "dft", "known_error": "In our tests on 74 crystals, 83 quadrupole couplings of various elements lay typically 10% from the measured ones, and within 25% four times in five, though small ones can be far off."}, "notes": ["The gradients are for atoms at rest. Vzz is the tensor's principal value of largest size. A coupling is the size of eQVzz/h, for the isotope's tabulated quadrupole moment Q (Stone, IAEA, INDC(NDS)-0833, 2021). A site's number counts its element's sites in the structure's order.", "Our tests had no ²H, and no ¹⁴N in a molecule. Where water or a CH₃, NH₃ or NH₄ group turns, a measured coupling is an average, and can be far smaller.", "The remaining notes are on the crystal's structure and ground state.", "In a crystal of molecules, the gap in r²SCAN+rVV10 was typically 35 to 45% narrower than by G₀W₀ in our tests."], "caution": "Some of these results are doubtful; see the notes after them.", "values": {"sites": {"C1": {"Vzz_1e21_V_per_m2": 0.85, "asymmetry": 0.26}, "C2": {"Vzz_1e21_V_per_m2": 3.76, "asymmetry": 0.21}, "C3": {"Vzz_1e21_V_per_m2": 0.81, "asymmetry": 0.25}, "C4": {"Vzz_1e21_V_per_m2": 3.76, "asymmetry": 0.25}, "C5": {"Vzz_1e21_V_per_m2": 0.79, "asymmetry": 0.14}, "C6": {"Vzz_1e21_V_per_m2": 0.78, "asymmetry": 0.28}, "H1": {"Vzz_1e21_V_per_m2": 2.74, "asymmetry": 0.04, "isotope": "2H", "quadrupole_coupling_size_MHz": 0.19, "highest_NQR_line_MHz": 0.144}, "H2": {"Vzz_1e21_V_per_m2": 2.45, "asymmetry": 0.04, "isotope": "2H", "quadrupole_coupling_size_MHz": 0.17, "highest_NQR_line_MHz": 0.129}, "H3": {"Vzz_1e21_V_per_m2": 2.58, "asymmetry": 0.05, "isotope": "2H", "quadrupole_coupling_size_MHz": 0.178, "highest_NQR_line_MHz": 0.136}, "H4": {"Vzz_1e21_V_per_m2": 2.78, "asymmetry": 0.04, "isotope": "2H", "quadrupole_coupling_size_MHz": 0.192, "highest_NQR_line_MHz": 0.146}, "H5": {"Vzz_1e21_V_per_m2": 2.45, "asymmetry": 0.05, "isotope": "2H", "quadrupole_coupling_size_MHz": 0.169, "highest_NQR_line_MHz": 0.129}, "H6": {"Vzz_1e21_V_per_m2": 2.75, "asymmetry": 0.03, "isotope": "2H", "quadrupole_coupling_size_MHz": 0.19, "highest_NQR_line_MHz": 0.144}, "H7": {"Vzz_1e21_V_per_m2": 2.8, "asymmetry": 0.04, "isotope": "2H", "quadrupole_coupling_size_MHz": 0.194, "highest_NQR_line_MHz": 0.147}, "H8": {"Vzz_1e21_V_per_m2": 2.76, "asymmetry": 0.03, "isotope": "2H", "quadrupole_coupling_size_MHz": 0.191, "highest_NQR_line_MHz": 0.145}, "H9": {"Vzz_1e21_V_per_m2": 2.73, "asymmetry": 0.03, "isotope": "2H", "quadrupole_coupling_size_MHz": 0.189, "highest_NQR_line_MHz": 0.143}, "H10": {"Vzz_1e21_V_per_m2": 2.75, "asymmetry": 0.03, "isotope": "2H", "quadrupole_coupling_size_MHz": 0.19, "highest_NQR_line_MHz": 0.144}, "H11": {"Vzz_1e21_V_per_m2": 2.76, "asymmetry": 0.04, "isotope": "2H", "quadrupole_coupling_size_MHz": 0.191, "highest_NQR_line_MHz": 0.145}, "H12": {"Vzz_1e21_V_per_m2": 2.77, "asymmetry": 0.03, "isotope": "2H", "quadrupole_coupling_size_MHz": 0.191, "highest_NQR_line_MHz": 0.145}, "H13": {"Vzz_1e21_V_per_m2": 2.75, "asymmetry": 0.04, "isotope": "2H", "quadrupole_coupling_size_MHz": 0.19, "highest_NQR_line_MHz": 0.144}, "H14": {"Vzz_1e21_V_per_m2": 2.6, "asymmetry": 0.05, "isotope": "2H", "quadrupole_coupling_size_MHz": 0.18, "highest_NQR_line_MHz": 0.137}, "H15": {"Vzz_1e21_V_per_m2": 2.84, "asymmetry": 0.04, "isotope": "2H", "quadrupole_coupling_size_MHz": 0.196, "highest_NQR_line_MHz": 0.149}, "H16": {"Vzz_1e21_V_per_m2": 2.83, "asymmetry": 0.03, "isotope": "2H", "quadrupole_coupling_size_MHz": 0.196, "highest_NQR_line_MHz": 0.148}, "N": {"Vzz_1e21_V_per_m2": 1.87, "asymmetry": 0.85, "isotope": "14N", "quadrupole_coupling_size_MHz": 0.926, "highest_NQR_line_MHz": 0.892}, "Br": {"Vzz_1e21_V_per_m2": -4.75, "asymmetry": 0.42, "Vzz_axis": "at 87° to the line to its nearest atom, an H", "isotope": "79Br", "quadrupole_coupling_size_MHz": 35.4, "highest_NQR_line_MHz": 18.2}}}, "structure": {"cell": {"a": 7.638, "b": 7.928, "c": 7.741, "beta": 116.28}, "sites": [["C", "2a", 0.0908, 0, 0.3418], ["C", "2a", 0.1093, 0.4412, 0.8043], ["C", "2a", 0.2607, 0.4559, 0.7284], ["C", "2a", 0.364, 0.5191, 0.147], ["C", "2a", 0.3845, 0.639, 0.3077], ["C", "2a", 0.3878, 0.3366, 0.2114], ["H", "2a", 0.0825, 0.1289, 0.388], ["H", "2a", 0.0615, 0.527, 0.0326], ["H", "2a", 0.1013, 0.3111, 0.8471], ["H", "2a", 0.1422, 0.9196, 0.4691], ["H", "2a", 0.1564, 0.6739, 0.9422], ["H", "2a", 0.1954, 0.9963, 0.2811], ["H", "2a", 0.2095, 0.3859, 0.5934], ["H", "2a", 0.2785, 0.5878, 0.6982], ["H", "2a", 0.2769, 0.6096, 0.3607], ["H", "2a", 0.2751, 0.3023, 0.2559], ["H", "2a", 0.3806, 0.2488, 0.1], ["H", "2a", 0.3652, 0.7698, 0.2587], ["H", "2a", 0.4029, 0.4062, 0.8288], ["H", "2a", 0.4709, 0.5509, 0.0942], ["H", "2a", 0.4698, 0.8223, 0.6652], ["H", "2a", 0.4699, 0.1259, 0.5734], ["N", "2a", 0.1658, 0.5473, 0.9822], ["Br", "2a", 0.1554, 0.9467, 0.8577]], "relaxed_in": "r²SCAN+rVV10", "starting_structure": "a measured one from the Crystallography Open Database"}, "ground_state": {"method": "r²SCAN+rVV10", "program": "dft", "energy_above_hull_meV_per_atom": 50, "magnetic_order": "none"}, "notes_on_the_results": {"notes": ["By Löwdin's projections, Br's p orbital along the axis of Vzz holds 1.94 electrons, and the two across it 1.88 each on average. These counts move charge from anions to cations, so they compare only between sites with like neighbours, and to about 0.03 electron. In our tests an imbalance of under 0.2 electron followed the gradient poorly.", "Where the asymmetry is near 1, Vzz's sign and axis say little.", "The remaining notes are on the crystal's structure and ground state.", "Its volume ends 6% smaller than in the measured structure from which it began. The calculation leaves out thermal and zero-point expansion."]}, "run_times": {"this_property": ["r²SCAN+rVV10 single point with electric field gradients (48 atoms, 90 k-points): 15 s on 16 vCPUs (AMD EPYC).", "r²SCAN+rVV10 single point (48 atoms, 90 k-points): 24 s on 16 vCPUs (AMD EPYC).", "Together these used 10 vCPU-minutes."]}}